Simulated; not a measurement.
{"material": "amorphous Si₈₁P₁₉ oxide", "family": "silicate glasses and oxynitrides", "design": {"base": "Si", "second": "P", "second_percent": 19, "third": null, "third_percent": 0, "fourth": null, "fourth_percent": 0, "nitrogen": 0}, "nominal_atomic_percent": {"O": 67.69, "P": 6.14, "Si": 26.17}, "method": "One cell of this glass, which learned potentials quenched from the melt and DFT then relaxed. One cell's values scatter about the glass's. Springs kept the hot anions from pairing. So fast a quench leaves more disorder than a real glass has, and the composition may really crystallise or unmix. VASP then calculated the cells in r²SCAN+rVV10 at one k-point, without spin. A cell counts as relaxed if no force is over 0.15 eV/Å. A learned potential proposes how the ions follow a strain or a field, and directions in which it slides are pinned. That can leave one cell's modulus a fifth too high. The moduli are Voigt's averages, an upper bound. Neighbours are counted within 1.32 times the cation's usual distance to its three nearest anions, and their means are over the cations. The mean bond length averages each kind of bond's median. The formation energy is from the elements' crystals and molecules, whose runs had their own cutoff and k-meshes, with no correction. The electrons' responses are plain r²SCAN's. The spectrum is of independent electrons on a finer mesh, with the empty bands raised by HSE06's shift. Tauc's line is fitted where α is 30,000 to 200,000 per cm, and no gap is given where it ends well below the cells' lowest transitions. The index is at 633 nm, from ε∞ in a finite field, with that spectrum's dispersion.", "check_against_measurements": {"summary": "Against measurements on dense films and bulk glasses of oxides and oxynitrides, this method's mean error, and its root-mean-square error in a change, were: density 1% low and 5% (45 cases); Young's modulus 18% low and 21% (29 cases); index 1% high and 3% (34 cases); dielectric constant κ 3% low and 37% (76 cases); Tauc gap 13% low and 23% (31 cases, and 1 with no value). Over amorphous materials of all sorts, they were 1% high and 2% for 50 bond lengths, and 1% high and 13% for 53 coordination numbers. No formation energy or thermal conductivity was compared.", "properties": {"density": {"bar": "met", "least_change_taken_as_resolved": "12%"}, "Young's modulus": {"bar": "missed, with an error in a change of 21% (23% among films), against a bar of 11% and 64% for predicting no change", "least_change_taken_as_resolved": "26%"}, "refractive index": {"bar": "missed, with an error in a change of 4.1% among films, against a bar of 3.5% and 19% for predicting no change", "least_change_taken_as_resolved": "7%"}, "dielectric constant κ": {"bar": "missed, with an error in a change of 37% (45% among films), against a bar of 15% and 90% for predicting no change", "least_change_taken_as_resolved": "57%"}, "Tauc gap": {"bar": "missed, with an error in a change of 23%, against a bar of 9% and 39% for predicting no change", "least_change_taken_as_resolved": "26%"}, "mean bond length": {"bar": "missed, with an error in a change of 2.7% among films, against a bar of 2% and 22% for predicting no change", "least_change_taken_as_resolved": "4%"}, "mean coordination number": {"bar": "missed, with an error in a change of 13% (15% among films), against a bar of 10% and 69% for predicting no change", "least_change_taken_as_resolved": "17%"}}}, "atoms_in_the_cell": {"O": 67, "P": 6, "Si": 26}, "density_g_per_cm3": 2.35, "youngs_modulus_gpa": 68.925, "mean_coordination": 4.0, "mean_bond_length_angstrom": 1.606, "formation_energy_ev_per_atom": -2.848, "bulk_modulus_gpa": 36.856, "shear_modulus_gpa": 29.001, "failures": [], "structure_from_the_learned_potential": {"cubic_cell_side_angstrom": 11.206, "positions_angstrom": {"O": [[9.261, 8.12, 10.105], [3.31, 9.025, 0.448], [5.783, 9.314, 7.372], [10.104, 7.744, 1.282], [9.783, 8.709, 7.448], [9.424, 0.105, 7.218], [10.786, 9.99, 5.374], [1.878, 8.271, 8.374], [8.364, 5.136, 1.616], [8.879, 1.888, 8.831], [7.508, 4.197, 3.96], [11.194, 1.081, 2.061], [3.298, 10.316, 7.523], [2.095, 3.357, 0.291], [4.606, 2.007, 9.382], [10.083, 3.3, 1.039], [5.696, 8.705, 1.703], [3.082, 4.064, 4.915], [0.042, 9.005, 2.966], [4.559, 2.076, 4.166], [8.221, 3.842, 10.411], [7.466, 7.301, 7.839], [7.02, 1.746, 4.873], [3.392, 8.602, 2.976], [4.779, 4.566, 8.508], [0.242, 6.121, 8.316], [6.989, 0.508, 7.883], [4.407, 11.184, 10.934], [6.209, 6.272, 11.034], [1.509, 10.895, 3.789], [10.013, 5.641, 10.903], [0.629, 10.446, 7.739], [6.703, 8.866, 9.715], [4.205, 8.909, 5.449], [2.075, 10.488, 9.897], [8.695, 10.666, 9.502], [9.756, 7.188, 3.648], [8.758, 1.062, 1.054], [7.98, 9.585, 0.607], [3.58, 3.852, 2.356], [0.787, 6.566, 2.578], [8.188, 8.083, 5.504], [2.678, 6.058, 9.461], [9.213, 2.217, 3.37], [4.336, 2.188, 0.75], [6.446, 1.344, 11.029], [2.083, 2.069, 3.272], [9.76, 4.312, 8.363], [7.211, 6.707, 3.467], [9.556, 6.171, 6.736], [4.882, 7.196, 8.565], [0.171, 4.425, 6.397], [3.143, 5.883, 6.954], [0.608, 7.453, 10.488], [6.546, 11.127, 2.081], [6.887, 2.44, 2.247], [2.268, 0.143, 1.28], [5.813, 5.101, 2.067], [5.373, 4.97, 6.03], [7.911, 9.161, 3.154], [5.237, 2.523, 6.712], [4.357, 4.569, 0.136], [3.683, 6.544, 4.515], [4.114, 6.7, 1.267], [7.217, 3.844, 7.864], [1.712, 8.477, 4.949], [5.074, 0.093, 5.771]], "P": [[3.423, 3.498, 0.85], [4.919, 1.425, 10.667], [8.372, 0.486, 8.329], [10.893, 7.519, 2.613], [10.615, 5.182, 7.37], [5.229, 5.732, 0.762]], "Si": [[8.445, 3.478, 8.845], [10.478, 10.092, 6.957], [4.145, 8.291, 1.605], [10.294, 7.217, 10.96], [3.31, 2.994, 3.737], [7.014, 9.597, 1.886], [7.269, 5.265, 2.778], [2.002, 9.885, 8.387], [2.93, 10.537, 0.052], [8.755, 7.57, 6.918], [9.163, 4.461, 0.385], [6.172, 8.131, 8.378], [4.58, 10.001, 6.567], [8.268, 7.811, 3.941], [9.861, 1.937, 1.887], [3.825, 5.342, 5.583], [1.478, 0.754, 2.568], [5.685, 3.946, 7.31], [7.669, 2.611, 3.682], [8.151, 9.294, 10.252], [3.233, 8.09, 4.495], [0.734, 9.601, 4.318], [7.165, 1.178, 1.283], [5.484, 1.595, 5.425], [3.901, 5.917, 8.403], [1.369, 6.954, 9.153]]}}, "structure_relaxed_by_dft": {"cubic_cell_side_angstrom": 11.199, "positions_angstrom": {"O": [[9.253, 8.13, 10.104], [3.333, 9.028, 0.427], [5.775, 9.295, 7.375], [10.079, 7.72, 1.295], [9.763, 8.697, 7.446], [9.407, 0.095, 7.214], [10.767, 9.964, 5.36], [1.882, 8.26, 8.372], [8.352, 5.13, 1.609], [8.865, 1.882, 8.811], [7.487, 4.207, 3.962], [11.198, 1.084, 2.059], [3.293, 10.303, 7.504], [2.102, 3.306, 0.312], [4.635, 2.053, 9.385], [10.093, 3.309, 1.036], [5.703, 8.698, 1.703], [3.074, 4.06, 4.919], [0.051, 8.976, 2.955], [4.58, 2.087, 4.17], [8.226, 3.834, 10.4], [7.449, 7.285, 7.861], [7.036, 1.744, 4.876], [3.388, 8.591, 2.961], [4.778, 4.572, 8.503], [0.219, 6.139, 8.313], [6.977, 0.5, 7.872], [4.402, 0.0, 10.893], [6.202, 6.233, 11.003], [1.508, 10.874, 3.778], [10.001, 5.645, 10.884], [0.621, 10.423, 7.725], [6.689, 8.866, 9.73], [4.213, 8.906, 5.431], [2.07, 10.486, 9.88], [8.678, 10.669, 9.495], [9.737, 7.195, 3.663], [8.76, 1.069, 1.06], [7.979, 9.601, 0.617], [3.592, 3.839, 2.36], [0.755, 6.53, 2.587], [8.151, 8.062, 5.515], [2.658, 6.035, 9.464], [9.217, 2.236, 3.366], [4.362, 2.188, 0.755], [6.455, 1.336, 11.02], [2.104, 2.051, 3.276], [9.772, 4.296, 8.338], [7.195, 6.718, 3.441], [9.533, 6.158, 6.742], [4.857, 7.201, 8.597], [0.189, 4.462, 6.381], [3.144, 5.89, 6.952], [0.605, 7.458, 10.493], [6.533, 11.135, 2.086], [6.889, 2.453, 2.245], [2.281, 0.142, 1.272], [5.8, 5.1, 2.055], [5.371, 4.969, 6.026], [7.908, 9.175, 3.168], [5.251, 2.521, 6.715], [4.334, 4.562, 0.141], [3.69, 6.538, 4.508], [4.12, 6.701, 1.241], [7.22, 3.852, 7.858], [1.714, 8.462, 4.948], [5.079, 0.09, 5.765]], "P": [[3.429, 3.478, 0.861], [4.934, 1.439, 10.655], [8.358, 0.484, 8.319], [10.869, 7.494, 2.621], [10.611, 5.19, 7.361], [5.222, 5.719, 0.747]], "Si": [[8.451, 3.477, 8.831], [10.46, 10.076, 6.944], [4.151, 8.289, 1.593], [10.28, 7.221, 10.959], [3.317, 2.989, 3.745], [7.011, 9.605, 1.897], [7.255, 5.268, 2.768], [1.999, 9.876, 8.372], [2.936, 10.538, 0.036], [8.73, 7.555, 6.927], [9.162, 4.462, 0.38], [6.156, 8.122, 8.397], [4.585, 9.99, 6.558], [8.246, 7.815, 3.949], [9.869, 1.948, 1.886], [3.821, 5.341, 5.582], [1.488, 0.747, 2.563], [5.686, 3.947, 7.311], [7.672, 2.621, 3.685], [8.141, 9.303, 10.256], [3.236, 8.083, 4.484], [0.732, 9.581, 4.31], [7.167, 1.187, 1.287], [5.499, 1.591, 5.429], [3.888, 5.916, 8.409], [1.359, 6.949, 9.156]]}}, "run_times": ["melt and quench on the learned potential PET-MAD-S 1.6, 6 runs (99 atoms): 4,396 to 11,660 s each on 4 vCPUs (AMD EPYC, Intel Xeon).", "r²SCAN+rVV10 relaxation in VASP, 6 runs (99 atoms): 253 to 893 s each on 16 vCPUs (AMD EPYC, Intel Xeon).", "r²SCAN response to a field in VASP, 4 runs (99 atoms): 623 to 1,872 s each on 16 vCPUs (AMD EPYC, Intel Xeon).", "r²SCAN response to a field in VASP (again, by damped steps, as the Born charges had missed their sum rule), 4 runs (99 atoms): 1,149 to 2,749 s each on 16 vCPUs (AMD EPYC, Intel Xeon).", "r²SCAN+rVV10 force constants in VASP, 4 runs (99 atoms): 405 to 926 s each on 16 vCPUs (AMD EPYC, Intel Xeon).", "r²SCAN+rVV10 elastic constants in VASP, 6 runs (99 atoms): 726 to 920 s each on 16 vCPUs (AMD EPYC, Intel Xeon).", "HSE06 levels in VASP, 4 runs (99 atoms): 120 to 220 s each on 16 vCPUs (AMD EPYC, Intel Xeon).", "r²SCAN optical spectrum in VASP, 4 runs (99 atoms): 397 to 536 s each on 16 vCPUs (AMD EPYC, Intel Xeon)."]}